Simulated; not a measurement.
{"formula": "KTl2CdCl5", "space_group": "Immm", "property": "relaxed structure and formation energy", "method": {"name": "r²SCAN+rVV10", "program": "our DFT code"}, "notes": ["A learned potential took the relaxation's first steps, and DFT finished it. No distortion of lower symmetry was looked for, except any that an order of spins or orbitals brings, so the crystal may be unstable against one.", "The values with spin–orbit coupling rest on a further run, with no atom moved. All the others leave it out. In our tests on six compounds, our DFT code and VASP differed by 0.01 eV per atom on average in the coupling's effect on the formation energy.", "The hull is built from a list of measured and predicted phases of these elements, in the same method. Most of those were relaxed by a learned potential and then loosely by DFT, which in a few left the potential's cell as it was.", "Without spin–orbit coupling, which lowers free atoms of Tl, Pb, Bi and Po, the cohesive energy is too high.", "A label such as Cl1 counts that element's sites, in the structure's order.", "The formation energy is relative to bcc K, hcp Tl, hcp Cd and Cl₂ molecules.", "Our list of phases has no other structure of this formula, so none was compared.", "Without spin–orbit coupling, the gap in r²SCAN+rVV10 of a halide of Tl or Pb is typically about 10% too narrow.", "With spin–orbit coupling a gap in r²SCAN+rVV10 is usually too narrow, so it needn't be nearer the real one than the gap without."], "values": {"formation_energy_eV_per_atom": -1.481, "energy_above_hull_meV_per_atom": 69, "cohesive_energy_eV_per_atom": 2.98, "band_gap_eV": 3.48, "gap_is_direct": false, "least_direct_gap_eV": 3.61, "density_g_per_cm3": 4.45, "volume_Å3_per_atom": 30.6, "magnetic_order": "none", "formation_energy_with_spin_orbit_eV_per_atom": -1.44, "band_gap_with_spin_orbit_eV": 3.35, "least_direct_gap_with_spin_orbit_eV": 3.48, "dimensions_of_bonding": 3, "is_polar": false, "nearest_neighbours_Å": {"Cd–Cl": 2.51, "Tl–Cl": 3.13, "K–Cl": 3.61}, "neighbours": {"K": "10 Cl (8 at 3.61 and 2 at 3.62 Å)", "Tl": "7 Cl (2 at 3.13, 1 at 3.14 and 4 at 3.35 Å)", "Cd": "6 Cl (2 at 2.51 and 4 at 2.63 Å) [CdCl₆ octahedron]", "Cl1": "2 Cd at 2.51 Å (180° apart), 2 Tl at 3.14 Å and 2 K at 3.62 Å", "Cl2": "1 Cd at 2.63 Å, 3 Tl (1 at 3.13 and 2 at 3.35 Å) and 2 K at 3.61 Å"}, "lowest_mixture_of_other_formulas": [{"formula": "KCdCl3", "space_group": "Pnma", "share_of_atoms": 0.556, "formation_energy_eV_per_atom": -1.818, "structure_is_from": "the Materials Project"}, {"formula": "TlCl", "space_group": "Pm-3m", "share_of_atoms": 0.444, "formation_energy_eV_per_atom": -1.214, "structure_is_from": "the Materials Project"}], "energy_above_that_mixture_meV_per_atom": 69}, "structure": {"cell": {"a": 5.019, "b": 7.239, "c": 15.16}, "sites": [["K", "2a", 0, 0, 0], ["Tl", "4j", 0.5, 0, 0.2931], ["Cd", "2c", 0.5, 0.5, 0], ["Cl", "2d", 0.5, 0, 0.5], ["Cl", "8l", 0, 0.2536, 0.3762]], "relaxed_in": "r²SCAN+rVV10", "before_relaxation": {"source": "a calculated one from the Alexandria database", "space_group": "Immm", "cell": {"a": 5.144, "b": 7.432, "c": 15.353}, "sites": [["K", "2a", 0, 0, 0], ["Tl", "4j", 0.5, 0, 0.2927], ["Cd", "2c", 0.5, 0.5, 0], ["Cl", "2d", 0.5, 0, 0.5], ["Cl", "8l", 0, 0.2504, 0.376]]}}, "notes_on_the_results": {"notes": ["Through its 7 Cl, Tl shares faces with 2 Cd, edges with 6 Tl, and corners with 1 Tl and 2 Cd. Through its 6 Cl, Cd shares faces with 4 Tl, and corners with 4 Tl and 2 Cd (Cd–Cl–Cd 180°). That count leaves out K.", "No moments survive from a start with parallel spins.", "The band gap is indirect, from a point near k = (0, 0.29, 1) to the zone-boundary point k = (0, 0, 1). At their nearest, the two edges' k-points lie 0.25 Å⁻¹ apart. The least direct gap lies at the zone-boundary point k = (0, 0, 1). Here k is in the reciprocal axes of the conventional cell."], "on_the_method": {"known_error": "On compounds with a large volume per atom in our tests, it missed measured formation enthalpies by 0.06 eV per atom and volumes by 1.7% on average. Its competing phases and elements may have used any of our builds. Put on one zero, their energies agreed within 0.13 meV per atom in nine of ten, but about one magnetic run in fifty ended in another state."}}, "run_times": {"relaxation_and_ground_state": ["The learned potential PET-MAD, first guess at the structure, which DFT may not use (9 atoms): 13 s on 4 vCPUs (AMD EPYC).", "Our DFT code, r²SCAN+rVV10 single point, 2 runs (9 atoms): 9 s (24 k-points) and 15 s (45 k-points, spin-polarised) on 4 vCPUs (Intel Xeon).", "Our DFT code, r²SCAN+rVV10 relaxation (9 atoms, 45 k-points, 5 steps): 18 s on 4 vCPUs (Intel Xeon).", "Our DFT code, r²SCAN+rVV10 relaxation (9 atoms, 135 k-points, 2 steps): 8 s on 16 vCPUs (Intel Xeon).", "Our DFT code, r²SCAN+rVV10 single point with band energies, 2 runs (9 atoms, 48 k-points): 12 s (bands at 11 k-points) and 28 s (bands at 44 k-points) on 4 vCPUs (Intel Xeon).", "Our DFT code, r²SCAN+rVV10+SOC single point with band energies, 2 runs (9 atoms, 24 k-points): 11 s (bands at 10 k-points) and 15 s (with a search for the band edges over many further k-points) on 16 vCPUs (Intel Xeon).", "Together these used 15 vCPU-minutes."]}}